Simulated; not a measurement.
{"formula": "InNbO4", "space_group": "Cmmm", "property": "spin–orbit splittings at the band edges", "method": {"name": "r²SCAN with spin–orbit coupling", "program": "dft", "known_error": "In our tests on 11 semiconductors with no atom heavier than tellurium, r²SCAN's split-off energies were typically 5% under the measured ones (in Carrier and Wei, arXiv:cond-mat/0403409), while its gaps are usually too narrow, and its spin splittings have had only one test against measurement (Sakano et al., arXiv:1205.3005)."}, "notes": ["The bands, and so the gap, were made self-consistent with spin–orbit coupling, with no atom moved.", "The crystal has an inversion, which with time reversal keeps every level twofold, so no band's spins are split.", "The remaining notes are on the crystal's structure and ground state.", "The gap in r²SCAN is typically 20 to 30% too narrow, by our tests."], "caution": "The crystal's structure or ground state is in some doubt; see the notes after the results.", "values": {"r²SCAN_gap_without_the_coupling_eV": 2.53, "r²SCAN_gap_with_the_coupling_eV": 2.53, "valence_top_at": "Γ", "conduction_bottom_at": "Γ", "valence_spin_splitting_meV": 0, "valence_spin_splitting_coefficient_α_eV_Å": 0, "conduction_spin_splitting_meV": 0, "conduction_spin_splitting_coefficient_α_eV_Å": 0}, "structure": {"cell": {"a": 6.753, "b": 6.974, "c": 3.148}, "sites": [["In", "2a", 0, 0, 0], ["Nb", "2c", 0.5, 0, 0.5], ["O", "4h", 0.2106, 0, 0.5], ["O", "4i", 0, 0.3182, 0]], "relaxed_in": "r²SCAN", "starting_structure": "a calculated one from the Alexandria database"}, "ground_state": {"method": "r²SCAN", "program": "dft", "energy_above_hull_meV_per_atom": 55, "magnetic_order": "none"}, "notes_on_the_results": {"notes": ["Without the coupling, neither edge is a threefold level that lies clear of the other bands, so no split-off energy is given.", "The remaining notes are on the crystal's structure and ground state.", "The crystal lies 55 meV per atom above another structure of this formula, a measured one (COD 1524100) in space group P2/c."]}, "run_times": {"this_property": ["r²SCAN+SOC single point with band energies (6 atoms, 128 k-points, with a search for the band edges over many further k-points): 8 s on 16 vCPUs (AMD EPYC)."]}}